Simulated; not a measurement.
{"formula": "Ba2La2NiTe2O12", "space_group": "R-3", "property": "electric field gradients and quadrupole couplings", "method": {"name": "r²SCAN+U (U = 2.4 eV on Ni)", "program": "our DFT code", "known_error": "In our tests on 74 crystals, none a known magnet or with a U, 83 quadrupole couplings lay typically 10% from the measured ones, but small ones can be far off, and in four salts with nearly degenerate d orbitals Fe's Mössbauer splittings were mostly 1.6 to 3 times too large."}, "notes": ["The gradients are for atoms at rest. Vzz is the tensor's principal value of largest size. A coupling is the size of eQVzz/h, for the isotope's tabulated quadrupole moment Q (Stone, IAEA, INDC(NDS)-0833, 2021). A site's number counts its element's sites in the structure's order.", "Spin–orbit coupling is left out, which can move the gradients at and beside Te. In our tests it moved some heavy elements' by next to nothing, and Bi's in Bi₂Se₃ by over half.", "The gradient at Ni is less sure than the known error says. In our repeats of gradients over 0.3 × 10²¹ V/m² that passed our other checks, our DFT code's and VASP's sizes differed by over a quarter at 17 of 48 sites of Ni and 12 of 44 of Ir, against 4% of all others.", "The gradients are those of the magnetic state, whose order, uneven filling of the orbitals or slight distortion can give a site a gradient or an asymmetry that the structure's symmetry forbids. Where it makes a site's atoms differ, the largest is given. An NQR line leaves out the hyperfine field of that order, which would split it.", "The remaining notes are on the crystal's structure and ground state.", "In our tests on oxides of divalent Mn or Ni, the gap in r²SCAN with a U was mostly too narrow, by up to 1.8 eV.", "r²SCAN+U can choose the wrong magnetic order, or give one to a crystal that really has none."], "values": {"sites": {"Ba": {"Vzz_1e21_V_per_m2": 7.16, "asymmetry": 0.0, "isotope": "137Ba", "quadrupole_coupling_size_MHz": 40.9, "highest_NQR_line_MHz": 20.4}, "La": {"Vzz_1e21_V_per_m2": -4.44, "asymmetry": 0.0, "Vzz_axis": "along c", "isotope": "139La", "quadrupole_coupling_size_MHz": 22.1, "highest_NQR_line_MHz": 4.74}, "Ni": {"Vzz_1e21_V_per_m2": 0.113, "asymmetry": 0.5, "isotope": "61Ni", "quadrupole_coupling_size_MHz": 0.443, "highest_NQR_line_MHz": 0.231}, "Te": {"Vzz_1e21_V_per_m2": 4.58, "asymmetry": 0.02}, "O1": {"Vzz_1e21_V_per_m2": 11.1, "asymmetry": 0.07, "isotope": "17O", "quadrupole_coupling_size_MHz": 6.87, "highest_NQR_line_MHz": 2.06}, "O2": {"Vzz_1e21_V_per_m2": 10.2, "asymmetry": 0.13, "isotope": "17O", "quadrupole_coupling_size_MHz": 6.33, "highest_NQR_line_MHz": 1.89}}}, "structure": {"cell": {"a": 5.701, "c": 27.694}, "sites": [["Ba", "6c", 0, 0, 0.1361], ["La", "6c", 0, 0, 0.2896], ["Ni", "3a", 0, 0, 0], ["Te", "6c", 0, 0, 0.4147], ["O", "18f", -0.0033, 0.4608, 0.8846], ["O", "18f", 0.0271, 0.5727, 0.296]], "relaxed_in": "r²SCAN+U (U = 2.4 eV on Ni)", "starting_structure": "a calculated one from the Open Quantum Materials Database"}, "ground_state": {"method": "r²SCAN+U", "program": "our DFT code", "energy_above_hull_meV_per_atom": 0, "magnetic_order": "antiferromagnetic"}, "run_times": {"this_property": ["Our DFT code, r²SCAN+U single point with electric field gradients (38 atoms, 100 k-points, spin-polarised): 2.3 min on 16 vCPUs (AMD EPYC)."]}}